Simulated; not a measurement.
{"formula": "Y2Ge3", "space_group": "Immm", "property": "surface energy and work function", "of": {"face": "(0 1 0)", "termination": "Ge, with Y2Ge at 1.27 Å beneath it as cut"}, "method": {"name": "r²SCAN on a slab", "program": "dft", "known_error": "In our r²SCAN tests, work functions were 0.2 eV too low on average and up to 0.7 (37 faces of 16 crystals), and five elements' mean surface energies within 21% of measurement; compounds' are untested."}, "notes": ["The surface stress is rough: in our test on one face of a metal, it went from 0.8 to 1.9 N/m with the mesh and the thickness.", "The cut breaks 11.8 Ge–Ge (2.81 Å) and 11.8 Y–Ge (3.00 Å) bonds per nm², for the two new faces together.", "The slab is bare and stoichiometric. A learned potential (PET-OMat) chose its cut and starting positions, from which r²SCAN relaxed it. A reconstruction may have been missed, and no other thickness was tried."], "values": {"surface_energy_J_per_m2": 0.86, "work_function_eV": 4.18, "tensile_surface_stress_averaged_over_directions_N_per_m": 1.5, "outer_atoms_move_out_from_slab_middle_A": {"Ge": -0.05}}, "structure": {"cell": {"a": 4.062, "b": 6.418, "c": 8.362}, "sites": [["Y", "4i", 0, 0, 0.2732], ["Ge", "2b", 0, 0.5, 0.5], ["Ge", "4g", 0, 0.3022, 0]], "relaxed_in": "r²SCAN", "starting_structure": "a calculated one from the Alexandria database", "slab": {"atoms": 25, "thickness_A": 16.0, "surface_cell": {"a": 4.06, "b": 8.36, "gamma": 90.0}}}, "ground_state": {"method": "r²SCAN", "program": "dft", "energy_above_hull_meV_per_atom": 25, "magnetic_order": "none"}, "notes_on_the_results": {"notes": ["The remaining notes are on the crystal's structure and ground state.", "The crystal lies 25 meV per atom above another structure of this formula, one from our own calculations in space group Fmmm."]}, "run_times": {"this_property": ["The learned potential PET-OMat, first guess at the structure, which DFT may not use (5 atoms): 8 s on 4 vCPUs (AMD EPYC).", "The learned potential PET-OMat, screening and relaxations of candidate slabs, 3 runs (at most 112 atoms): from 46 s (1 face) to 5.9 min (12 faces) on 16 vCPUs (AMD EPYC), summing to 7.9 min.", "r²SCAN relaxation in a fixed cell, 4 runs (cell with vacuum): from 22 s (25 atoms, 45 k-points, 5 steps) to 2.2 min (40 atoms, 28 k-points, 8 steps) on 16 vCPUs (AMD EPYC), summing to 4.0 min.", "r²SCAN single point, 6 runs: from 30 s (25 atoms, 98 k-points, cell with vacuum) to 88 s (40 atoms, 60 k-points, cell with vacuum) on 16 vCPUs (AMD EPYC), summing to 4.8 min.", "r²SCAN single point, 2 runs (5 atoms): 33 s (1,800 k-points) and 37 s (2,058 k-points) on 4 vCPUs (AMD EPYC).", "Together these used 4.5 vCPU-hours.", "These runs were for 4 cuts of its faces together."]}}